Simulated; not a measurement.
{"material": "amorphous C₅₆Si₃₅H₉ at 2.384 g/cm³", "family": "covalent amorphous films", "design": {"base": "C", "second": "Si", "second_percent": 35, "third": "H", "third_percent": 9, "fourth": null, "fourth_percent": 0, "packing": 91}, "nominal_atomic_percent": {"C": 56.0, "H": 9.0, "Si": 35.0}, "method": "One cell of this glass, which learned potentials quenched from the melt and DFT then relaxed. One cell's values scatter about the glass's. Springs hindered gas molecules from forming while it was hot, and where there is Si they also hinder any O from bonding to C or H. The density is an input. So fast a quench leaves far more dangling bonds than a real film has, and the composition may really crystallise or unmix. VASP then calculated the cells in r²SCAN+rVV10 at one k-point, without spin. A cell counts as relaxed if no force is over 0.15 eV/Å. A learned potential proposes how the ions follow a strain or a field, and directions in which it slides are pinned. That can leave one cell's modulus a fifth too high. The moduli are Voigt's averages, an upper bound. Neighbours are counted within 0.4 Å of the sum of their covalent radii but not across four-membered rings, and their means are over the atoms other than hydrogen. The mean bond length averages each kind of bond's median, and leaves out bonds to hydrogen. The formation energy is from the elements' crystals and molecules, whose runs had their own cutoff and k-meshes, with no correction. The electrons' responses are plain r²SCAN's. The spectrum is of independent electrons on a finer mesh, with the empty bands raised by HSE06's shift. The index is at 633 nm, from ε∞ in a finite field, with that spectrum's dispersion. A defect's absorption can pull a cell's index below √ε∞.", "check_against_measurements": {"summary": "Against measurements on deposited films, at their measured densities, this method's mean error, and its root-mean-square error in a change, were: Young's modulus 15% high and 31% (9 cases, and 4 with no value); index 31% high and 76% (10 cases, and 7 with no value); dielectric constant κ 4% low and 23% (13 cases, and 1 with no value). Over amorphous materials of all sorts, they were 1% high and 2% for 50 bond lengths, and 1% high and 13% for 53 coordination numbers. The index did no better than predicting no change. No formation energy or thermal conductivity was compared.", "properties": {"Young's modulus": {"bar": "missed, with an error in a change of 31%, against a bar of 22% and 143% for predicting no change", "least_change_taken_as_resolved": "37%"}, "dielectric constant κ": {"bar": "missed, with an error in a change of 23%, against a bar of 15% and 40% for predicting no change", "least_change_taken_as_resolved": "27%"}, "mean bond length": {"bar": "missed, with an error in a change of 2.7% among films, against a bar of 2% and 22% for predicting no change", "least_change_taken_as_resolved": "4%"}, "mean coordination number": {"bar": "missed, with an error in a change of 13% (15% among films), against a bar of 10% and 69% for predicting no change", "least_change_taken_as_resolved": "17%"}}, "failed": {"refractive index": "an error in a change of 76%, against a bar of 3.5% and 18% for predicting no change"}}, "atoms_in_the_cell": {"C": 61, "H": 10, "Si": 38}, "density_g_per_cm3": 2.384, "youngs_modulus_gpa": 203.74, "mean_coordination": 3.677, "mean_bond_length_angstrom": 1.838, "formation_energy_ev_per_atom": 0.314, "pressure_gpa": -5.773, "bulk_modulus_gpa": 106.866, "shear_modulus_gpa": 86.166, "hse06_gap_between_levels_at_gamma_ev": 0.351, "failures": ["It gave no response to a field. Its gap in r²SCAN is under 0.25 eV, which is too narrow for a finite field."], "structure_from_the_learned_potential": {"cubic_cell_side_angstrom": 10.803, "positions_angstrom": {"C": [[8.092, 0.168, 4.043], [2.785, 8.694, 4.783], [4.982, 3.798, 0.019], [1.259, 4.48, 9.14], [7.594, 0.321, 8.514], [2.974, 1.975, 9.34], [1.614, 8.575, 1.897], [7.201, 0.579, 7.188], [7.655, 9.16, 7.33], [2.302, 2.958, 1.607], [7.176, 10.105, 6.478], [5.365, 6.343, 2.058], [8.216, 3.442, 7.462], [4.225, 4.428, 7.826], [0.387, 0.284, 8.102], [7.097, 3.958, 2.402], [0.79, 6.108, 6.007], [10.74, 9.509, 4.248], [0.378, 6.756, 4.61], [10.435, 3.909, 4.449], [7.731, 6.375, 4.205], [7.122, 6.115, 7.337], [0.175, 7.159, 10.275], [7.616, 8.713, 9.758], [4.092, 0.663, 0.697], [4.613, 9.754, 9.06], [2.895, 10.666, 0.978], [5.479, 6.818, 9.896], [7.3, 4.046, 8.674], [0.218, 8.685, 9.893], [9.428, 5.141, 8.588], [9.393, 4.136, 7.427], [4.844, 5.927, 5.275], [9.672, 2.127, 10.643], [0.541, 7.082, 7.189], [0.389, 3.852, 10.039], [1.385, 3.05, 6.873], [0.291, 5.58, 1.739], [8.083, 7.785, 4.849], [8.069, 9.69, 8.627], [8.13, 6.74, 0.949], [7.876, 5.497, 8.629], [6.182, 9.248, 1.234], [8.081, 1.589, 4.529], [8.96, 3.226, 10.265], [7.579, 3.236, 9.93], [1.552, 0.186, 0.497], [7.067, 1.33, 0.83], [10.252, 1.4, 2.563], [0.296, 2.42, 10.523], [4.396, 0.789, 4.006], [5.441, 1.23, 3.26], [10.088, 8.005, 7.016], [2.962, 9.417, 1.832], [6.198, 3.506, 5.438], [4.488, 7.95, 7.197], [9.757, 4.443, 10.026], [4.471, 8.968, 8.016], [5.397, 8.783, 4.112], [9.379, 9.913, 1.359], [2.831, 5.866, 0.611]], "H": [[4.036, 1.355, 4.869], [3.731, 8.787, 1.357], [8.653, 5.77, 4.265], [4.811, 5.885, 2.886], [1.869, 5.898, 6.0], [1.245, 8.823, 9.506], [1.423, 7.728, 7.293], [0.296, 10.221, 5.001], [2.392, 9.155, 5.7], [2.797, 3.073, 2.577]], "Si": [[7.104, 9.503, 4.726], [5.603, 8.076, 2.474], [9.849, 2.253, 4.179], [1.286, 1.075, 9.56], [3.594, 2.521, 0.301], [0.028, 5.327, 3.519], [8.912, 0.998, 1.104], [9.644, 10.495, 3.143], [3.822, 9.814, 3.72], [2.553, 3.489, 8.219], [8.045, 8.74, 0.786], [0.897, 1.766, 1.406], [0.278, 6.096, 8.735], [6.657, 3.245, 0.817], [6.636, 5.444, 5.498], [9.796, 6.015, 0.474], [5.764, 0.329, 1.605], [0.347, 9.571, 0.744], [5.442, 3.686, 8.964], [5.238, 6.414, 8.013], [10.149, 9.505, 8.355], [7.391, 2.218, 6.261], [1.688, 4.585, 0.983], [1.471, 6.979, 0.904], [4.602, 5.733, 0.403], [9.919, 8.106, 5.111], [8.183, 7.548, 6.771], [5.751, 8.727, 10.187], [6.631, 2.757, 3.722], [7.168, 5.793, 2.411], [4.452, 0.738, 9.543], [4.598, 4.33, 6.004], [6.89, 1.436, 9.761], [0.433, 1.475, 6.698], [1.272, 8.287, 3.773], [7.37, 6.763, 9.963], [0.098, 4.247, 6.196], [4.346, 7.681, 5.351]]}}, "structure_relaxed_by_dft": {"cubic_cell_side_angstrom": 10.803, "positions_angstrom": {"C": [[8.055, 0.172, 3.972], [2.795, 8.676, 4.799], [4.984, 3.788, 0.018], [1.285, 4.502, 9.182], [7.575, 0.333, 8.517], [2.983, 1.966, 9.338], [1.594, 8.583, 1.907], [7.177, 0.586, 7.185], [7.659, 9.179, 7.332], [2.316, 2.962, 1.599], [7.161, 10.114, 6.469], [5.374, 6.333, 2.055], [8.227, 3.441, 7.464], [4.23, 4.481, 7.862], [0.407, 0.273, 8.119], [7.085, 3.942, 2.419], [0.794, 6.124, 5.999], [10.744, 9.541, 4.251], [0.355, 6.779, 4.601], [10.449, 3.922, 4.447], [7.756, 6.358, 4.208], [7.093, 6.129, 7.335], [0.175, 7.162, 10.294], [7.642, 8.686, 9.757], [4.104, 0.649, 0.717], [4.603, 9.711, 9.098], [2.894, 10.663, 0.997], [5.492, 6.793, 9.905], [7.319, 4.064, 8.673], [0.217, 8.679, 9.888], [9.436, 5.142, 8.573], [9.411, 4.12, 7.418], [4.837, 5.908, 5.254], [9.671, 2.117, 10.604], [0.561, 7.106, 7.181], [0.366, 3.868, 10.02], [1.406, 3.066, 6.879], [0.298, 5.579, 1.731], [8.073, 7.785, 4.858], [8.052, 9.698, 8.639], [8.127, 6.73, 0.956], [7.882, 5.498, 8.604], [6.179, 9.239, 1.224], [8.082, 1.605, 4.511], [8.961, 3.218, 10.248], [7.57, 3.273, 9.953], [1.564, 0.197, 0.506], [7.052, 1.326, 0.805], [10.246, 1.419, 2.534], [0.305, 2.437, 10.508], [4.379, 0.794, 4.026], [5.437, 1.203, 3.273], [10.09, 8.006, 7.026], [2.96, 9.415, 1.857], [6.16, 3.474, 5.459], [4.448, 7.926, 7.201], [9.751, 4.449, 10.005], [4.457, 8.922, 8.045], [5.401, 8.778, 4.108], [9.382, 9.912, 1.352], [2.854, 5.886, 0.651]], "H": [[4.032, 1.36, 4.901], [3.713, 8.767, 1.363], [8.689, 5.766, 4.279], [4.828, 5.869, 2.891], [1.88, 5.929, 5.959], [1.24, 8.828, 9.477], [1.432, 7.775, 7.265], [0.272, 10.283, 4.997], [2.387, 9.123, 5.718], [2.838, 3.092, 2.557]], "Si": [[7.106, 9.503, 4.711], [5.573, 8.068, 2.462], [9.819, 2.296, 4.119], [1.288, 1.102, 9.569], [3.609, 2.511, 0.3], [0.021, 5.341, 3.509], [8.902, 1.005, 1.078], [9.641, 10.504, 3.125], [3.82, 9.819, 3.73], [2.566, 3.512, 8.24], [8.057, 8.719, 0.79], [0.901, 1.785, 1.397], [0.291, 6.112, 8.735], [6.647, 3.242, 0.821], [6.637, 5.432, 5.484], [9.788, 6.014, 0.463], [5.78, 0.301, 1.611], [0.35, 9.574, 0.739], [5.475, 3.635, 8.952], [5.197, 6.368, 8.043], [10.155, 9.501, 8.348], [7.387, 2.231, 6.28], [1.699, 4.586, 0.968], [1.47, 6.967, 0.939], [4.615, 5.719, 0.413], [9.908, 8.131, 5.114], [8.169, 7.558, 6.783], [5.78, 8.686, 10.189], [6.625, 2.738, 3.739], [7.188, 5.786, 2.422], [4.399, 0.68, 9.586], [4.596, 4.336, 6.033], [6.824, 1.467, 9.73], [0.475, 1.464, 6.723], [1.269, 8.304, 3.79], [7.396, 6.758, 9.945], [0.113, 4.253, 6.194], [4.368, 7.669, 5.337]]}}, "run_times": ["melt and quenches on learned NEPs in LAMMPS, and an anneal on PET-MAD-S 1.6, 6 runs (109 to 111 atoms): 5,133 to 5,765 s each on 4 vCPUs (AMD EPYC).", "r²SCAN+rVV10 relaxation in VASP, 6 runs (109 to 111 atoms): 401 to 1,188 s each on 16 vCPUs (AMD EPYC, Intel Xeon).", "r²SCAN response to a field in VASP, 3 runs (109 atoms): 863 to 2,049 s each on 16 vCPUs (AMD EPYC, Intel Xeon).", "a step, with no result: 9,388 s on 16 vCPUs (AMD EPYC).", "r²SCAN+rVV10 elastic constants in VASP, 6 runs (109 to 111 atoms): 977 to 1,492 s each on 16 vCPUs (AMD EPYC).", "HSE06 levels in VASP, 4 runs (109 atoms): 80 to 166 s each on 16 vCPUs (AMD EPYC, Intel Xeon).", "r²SCAN optical spectrum in VASP, 4 runs (109 atoms): 394 to 432 s each on 16 vCPUs (AMD EPYC, Intel Xeon).", "r²SCAN+rVV10 force constants in VASP, with no result: 382 s on 16 vCPUs (Intel Xeon).", "r²SCAN+rVV10 force constants in VASP (109 atoms): 1,314 s on 16 vCPUs (AMD EPYC).", "r²SCAN response to a field in VASP, with no result: 187 s on 16 vCPUs (AMD EPYC)."]}